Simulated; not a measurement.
{"formula": "Pd3Au", "space_group": "Pm-3m", "property": "magnetic moments under pressure", "method": {"name": "r²SCAN, from cells of slightly less and more volume with the shape and atoms relaxed, at 0 K", "program": "dft", "known_error": "In our tests of r²SCAN on three strongly magnetic metals, the net moment's fall with pressure was within 12% of the measured one in two of them, but three times too small in YFe₂, and in 29 crystals whose d ln m/d ln V was 1 or more, another meta-GGA found no magnetic order in half, and typically differed by a factor of two in the rest."}, "notes": ["The values leave out spin–orbit coupling."], "caution": "The crystal's structure or ground state is in some doubt; see the notes after the results.", "values": {"log_moment_slope_with_log_volume": 4.0, "hydrostatic_bulk_modulus_GPa": 174}, "structure": {"cell": {"a": 3.964}, "sites": [["Pd", "3c", 0, 0.5, 0.5], ["Au", "1a", 0, 0, 0]], "relaxed_in": "r²SCAN", "starting_structure": "a calculated one from the Materials Project"}, "ground_state": {"method": "r²SCAN", "program": "dft", "energy_above_hull_meV_per_atom": 0, "magnetic_order": "ferromagnetic", "kind_of_order_is_decided_in_this_method": false}, "notes_on_the_results": {"notes": ["With 2% less and more volume (steps of 0.02 in ln V), and the shape and atoms relaxed, in the same magnetic order, the pressure changes by +3.68 and −3.29 GPa, which is a bulk modulus of 174 GPa.", "The integral of the spin density's size, which is 0.20 μB per atom, changes by −9.04% when squeezed and by +6.98% when stretched, so d ln m/d ln V is 4.00. The net moment changes by −0.064 and +0.049 μB per formula unit.", "The remaining notes are on the crystal's structure and ground state.", "The magnetic order is undecided, since the lowest states are too close to rank with confidence. DFT often gives a metal weak moments that the real one lacks, so this one's may not be real.", "The moments vanish in a run with spin–orbit coupling, so the magnetic order that is given may exist only without it."]}, "run_times": {"this_property": ["r²SCAN relaxation in a fixed cell, 3 runs (4 atoms, 3,456 k-points, spin-polarised, 1 step): 8 to 10 s each on 16 vCPUs (AMD EPYC), summing to 26 s."]}}